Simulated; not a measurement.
{"formula": "AgNbS2", "space_group": "P6_3/mmc", "property": "plasma frequency and Fermi velocity", "method": {"name": "r²SCAN", "program": "The DFT code and BoltzTraP2 26.3.1", "known_error": "In our tests on 28 metals, its plasma frequencies missed the measured ones by 13% in the median and were mostly too high, most of all in the magnets Fe and FeSn, at 1.7 and 2.6 times the measured."}, "notes": ["BoltzTraP2 interpolated the bands from 1897 irreducible k-points. The sums over the Fermi surface are at 300 K, without spin–orbit coupling. The plasma frequency is Drude's, unscreened. All electrons are taken to have one mean free path λ, which isn't calculated. Correlations that make electrons heavier are left out.", "The remaining notes are on the crystal's structure and ground state.", "r²SCAN puts Cu's and Ag's filled d levels too high, so such a compound's gap is typically 0.6 to 1.1 eV too narrow, and can close."], "caution": "Some of these results are doubtful; see the notes after them.", "structure": {"cell": {"a": 3.348, "c": 15.749}, "sites": [["Ag", "2a", 0, 0, 0], ["Nb", "2c", "1/3", "2/3", 0.25], ["S", "4e", 0, 0, 0.1518]], "relaxed_in": "r²SCAN", "starting_structure": "a calculated one, made by putting other elements into a structure from the Materials Project or the Crystallography Open Database and relaxing it with the learned potential PET-OMat"}, "values": {"plasma_frequency_eV": 0.87, "rms_fermi_velocity_1e5_m_per_s": 2.5, "resistivity_times_mean_free_path_1e-16_ohm_m2": 175, "lowest_plasma_frequency_eV": 0.82, "highest_plasma_frequency_eV": 0.9, "resistivity_times_mean_free_path_along_best_axis_1e-16_ohm_m2": 151, "resistivity_times_mean_free_path_along_worst_axis_1e-16_ohm_m2": 256}, "ground_state": {"method": "r²SCAN", "program": "dft", "energy_above_hull_meV_per_atom": 0, "magnetic_order": "none"}, "notes_on_the_results": {"notes": ["The plasma frequency is 0.90 eV in the ab plane and 0.82 along c, with a root mean square of 0.87. On their own k-mesh, these sums have 0.090 states per eV and atom at the Fermi level.", "The resistivity times λ is 151 × 10⁻¹⁶ Ω m² in the ab plane and 256 along c, with a harmonic mean of 175.", "In this method it has few carriers, whose number rests on a slight overlap of the bands, so these figures are only rough."]}, "run_times": {"this_property": ["r²SCAN single point with band energies, 2 runs (8 atoms, 432 k-points): 11 s (bands at 48 k-points) and 18 s (bands at 132 k-points) on 4 vCPUs (AMD EPYC).", "r²SCAN single point with band energies, 8 runs (8 atoms, 432 k-points): from 7 s (bands at 300 k-points) to 16 s (bands at 948 k-points) on 16 vCPUs (AMD EPYC), summing to 80 s.", "BoltzTraP2, band interpolation and Boltzmann transport, 5 runs (8 atoms, 3 bands): from 3 s (48 irreducible k-points) to 27 s (1,897 irreducible k-points) on 4 vCPUs (AMD EPYC), summing to 44 s.", "Together these used 26 vCPU-minutes."]}}